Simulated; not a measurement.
{"formula": "Y5Rh2In4", "space_group": "Pbam", "property": "surface energy and work function", "of": {"face": "(1 0 0)", "terminations": ["Y, with In at 0.36 Å, Rh at 0.77 Å, Y at 0.93 Å, Rh at 1.08 Å, In at 1.50 Å, Y at 1.86 Å, In at 2.60 Å and Y at 2.89 Å beneath it as cut", "In, with 2 Y at 0.34 Å beneath it as cut"]}, "method": {"name": "r²SCAN on a slab", "program": "dft", "known_error": "In our r²SCAN tests, work functions were 0.2 eV too low on average and up to 0.7 (37 faces of 16 crystals), and five elements' mean surface energies within 21% of measurement; compounds' are untested."}, "notes": ["The surface stress is rough: in our test on one face of a metal, it went from 0.8 to 1.9 N/m with the mesh and the thickness.", "The slab's two sides differ, so its energy and stress are their means, and any pair of numbers is in the order of the terminations.", "The slab is bare and stoichiometric. A learned potential (PET-OMat) chose its cut and starting positions, from which r²SCAN relaxed it, with its middle held. A reconstruction may have been missed, and no other thickness was tried."], "structure": {"cell": {"a": 8.023, "b": 18.176, "c": 3.626}, "sites": [["Y", "2a", 0, 0, 0], ["Y", "4g", 0.1157, 0.4124, 0], ["Y", "4g", 0.245, 0.2211, 0], ["Rh", "4h", 0.0196, 0.3052, 0.5], ["In", "4h", 0.0713, 0.8494, 0.5], ["In", "4h", 0.2082, 0.5691, 0.5]], "relaxed_in": "r²SCAN", "starting_structure": "a calculated one from the Materials Cloud three-dimensional crystals database, as copied in the data set Massive Atomic Diversity", "slab": {"atoms": 44, "thickness_A": 16.0, "surface_cell": {"a": 3.63, "b": 18.18, "gamma": 90.0}}}, "values": {"mean_surface_energy_J_per_m2": 1.24, "work_function_eV": [3.41, 3.58], "mean_tensile_surface_stress_averaged_over_directions_N_per_m": 0.5, "outer_atoms_move_out_from_slab_middle_A": [{"Y": 0.04}, {"In": -0.05}]}, "ground_state": {"method": "r²SCAN", "program": "dft", "energy_above_hull_meV_per_atom": 0, "magnetic_order": "none"}, "notes_on_the_results": {"notes": ["The cut breaks 21.2 Y–In (3.19 to 3.46 Å), 6.1 Y–Rh (2.89 to 2.98 Å), 4.6 Rh–In (2.93 to 3.38 Å), 4.6 Y–Y (3.47 to 3.63 Å) and 1.5 In–In (3.27 Å) bonds per nm², for the two new faces together.", "Another cut of this face gives 1.16 J/m²."]}, "run_times": {"this_property": ["The learned potential PET-OMat, first guess at the structure, which DFT may not use (22 atoms): 7 s on 4 vCPUs (AMD EPYC).", "The learned potential PET-OMat, screening and relaxations of candidate slabs, 3 runs (at most 112 atoms): from 73 s (1 face) to 2.7 min (14 faces) on 16 vCPUs, summing to 6.1 min.", "r²SCAN relaxation in a fixed cell, 7 runs (cell with vacuum): from 51 s (22 atoms, 50 k-points, 5 steps) to 2.8 min (88 atoms, 10 k-points, 5 steps) on 16 vCPUs, summing to 12 min.", "r²SCAN single point, 12 runs: from 32 s (22 atoms, 405 k-points) to 2.8 min (88 atoms, 24 k-points, cell with vacuum) on 16 vCPUs, summing to 14 min.", "Together these used 8.8 vCPU-hours.", "These runs were for 7 cuts of its faces together."]}}